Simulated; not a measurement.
{"material": "amorphous Ta₅₃Bi₄₇ oxide", "nominal_atomic_percent": {"Bi": 15.51, "O": 67.0, "Ta": 17.49}, "how_its_cells_were_made": "The learned potential PET-MAD-S 1.6 cooled 6 melts of about 101 atoms (starting temperature 4100 to 4500 K) at 91 to 99 K/ps, with its pressure corrected to DFT's, to 45% of their starting temperature, and then to 300 K in a few ps. VASP, in r²SCAN+rVV10 without spin, then relaxed each glass's atoms and volume at 0 K. Springs kept the hot anions from pairing. So fast a quench leaves more disorder than a real glass has, and the composition may really crystallise or unmix.", "cell": "Number 6 of 6. One cell's values scatter about the glass's.", "atoms_in_the_cell": {"Bi": 16, "O": 69, "Ta": 18}, "structure": {"method": "A learned potential's quench, last relaxed in r²SCAN+rVV10 by our DFT code.", "cubic_cell_side_angstrom": 11.546, "positions_angstrom": {"Bi": [[8.79, 6.56, 3.44], [5.01, 4.34, 6.63], [7.83, 2.24, 6.45], [11.46, 9.85, 3.38], [9.93, 1.79, 3.27], [4.88, 7.72, 5.16], [8.75, 10.84, 8.37], [2.74, 6.73, 1.03], [3.46, 10.16, 11.5], [7.7, 10.21, 4.76], [4.06, 1.36, 8.02], [0.53, 9.14, 9.68], [8.19, 2.48, 10.47], [3.58, 7.0, 9.15], [10.88, 5.74, 0.25], [1.68, 3.72, 10.1]], "O": [[7.65, 7.27, 8.8], [0.1, 1.83, 6.34], [2.69, 10.32, 1.99], [9.49, 4.66, 4.48], [2.3, 3.62, 4.83], [9.83, 9.64, 4.78], [8.33, 4.69, 10.79], [7.18, 4.4, 6.94], [3.5, 3.63, 2.48], [1.34, 5.02, 0.41], [2.07, 11.37, 5.18], [1.91, 10.0, 8.19], [3.72, 8.48, 6.91], [10.86, 6.95, 4.66], [3.46, 2.98, 11.37], [8.74, 1.83, 8.3], [4.35, 8.4, 0.86], [10.25, 1.62, 1.22], [6.13, 2.45, 2.81], [9.82, 8.44, 2.36], [2.52, 1.3, 3.33], [0.28, 4.84, 6.07], [5.87, 6.49, 6.71], [6.6, 8.3, 3.07], [10.72, 10.58, 1.5], [0.67, 9.12, 5.88], [0.14, 3.07, 3.82], [1.14, 5.61, 9.07], [11.35, 7.19, 7.47], [6.55, 6.97, 0.4], [10.8, 11.3, 8.05], [11.44, 7.86, 0.21], [4.33, 0.96, 1.4], [11.42, 0.44, 3.87], [3.62, 3.88, 8.98], [8.14, 0.0, 6.35], [4.96, 8.64, 9.39], [3.3, 9.37, 4.55], [7.3, 5.09, 2.7], [1.34, 1.42, 0.74], [1.22, 10.66, 11.02], [6.16, 2.78, 9.83], [1.61, 1.42, 8.76], [5.16, 11.38, 3.73], [6.4, 9.18, 6.53], [10.46, 5.53, 2.31], [2.86, 1.92, 6.39], [5.66, 4.21, 0.67], [1.43, 5.73, 3.29], [3.75, 5.8, 10.95], [7.89, 9.32, 0.58], [4.03, 10.98, 6.99], [7.2, 1.25, 0.53], [2.43, 8.27, 10.49], [11.19, 3.48, 8.55], [4.26, 5.96, 2.57], [5.71, 2.16, 6.79], [5.9, 5.53, 9.59], [5.74, 10.52, 1.26], [10.19, 10.33, 10.73], [10.78, 1.37, 10.2], [8.58, 7.18, 5.84], [7.88, 0.19, 3.12], [9.43, 9.07, 7.41], [5.09, 4.44, 4.49], [6.07, 11.17, 8.7], [3.33, 6.23, 5.41], [9.39, 5.41, 7.92], [9.08, 7.32, 11.1]], "Ta": [[3.37, 11.04, 3.57], [4.95, 4.07, 10.45], [11.32, 0.39, 0.15], [5.28, 9.76, 7.88], [6.24, 8.66, 1.33], [11.28, 5.27, 7.79], [7.52, 6.33, 10.5], [5.69, 4.28, 2.58], [2.95, 2.14, 1.49], [10.48, 8.23, 6.12], [11.3, 4.97, 4.19], [2.36, 9.82, 6.42], [11.42, 1.52, 8.26], [9.76, 8.96, 0.55], [6.37, 0.68, 2.03], [3.06, 5.07, 3.96], [1.52, 1.83, 5.07], [7.75, 6.25, 7.22]]}}, "density": {"method": "The volume that VASP's r²SCAN+rVV10 gave after the learned potential's quench.", "known_error": "It was 4% from the measured density (root mean square) in 45 oxide glasses and dense films.", "g_per_cm3": 8.31}, "thermal_conductivity": {"method": "Calculated by the harmonic theory of Allen and Feldman, in r²SCAN+rVV10 without spin, by our plane-wave PAW DFT code. That relaxed the cell's atoms again at its volume, to 0.003 eV/Å, and found its force constants by perturbation theory, at 500 eV and Γ. They were interpolated to 4×4×4 wavevectors, with the long-ranged forces of the Born charges. A mode's diffusivity sums its couplings to the others by the heat flux, and we gave that sum's delta function a Gaussian's standard deviation of 0.9 meV, which is four spacings of the lower half of the modes. The modes have Bose–Einstein statistics, and the structure is frozen at every temperature. Anharmonicity, the long free paths of sound waves, any electrons' heat and a film's interfaces are left out.", "known_error": "It usually reads low, and it failed its check on films. For about 55 bulk oxide glasses at room temperature, it gave a median 0.8 of the measured value, and 0.65 to 1.1 for eight in ten. About a quarter of those were measured as diffusivities, which we multiplied by our own heat capacities. For 19 oxide and nitride films the median was 0.8 too, but that range was 0.5 to 1.6, and it predicted the changes between one laboratory's films no better than assuming none. In–Zn and In–Ga–Zn oxides read 0.45 to 0.75, and no oxide of Hf or Zr could be checked. Other temperatures are nearly unchecked, and the cold values can be much lower still, as Si₃N₄'s was at 100 K.", "cautions": ["Some of these results are doubtful; see the notes after them."], "at_300_k_w_per_m_k": 0.618, "along_x_y_and_z_at_300_k_w_per_m_k": [0.616, 0.672, 0.567], "by_temperature_w_per_m_k": {"100 K": 0.334, "150 K": 0.441, "200 K": 0.52, "250 K": 0.577, "300 K": 0.618, "400 K": 0.671, "500 K": 0.701, "600 K": 0.72}, "notes_on_the_results": {"cautions": ["In this cell, some interpolated modes away from Γ are imaginary, and are left out."]}}, "dielectric_response": {"method": "Perturbation theory in r²SCAN+rVV10 by our DFT code, on a shifted 2×2×2 mesh, with the ions' part from the harmonic modes at Γ. One soft mode can dominate that part in a cell.", "known_error": "These weren't themselves checked against measurements. In 356 oxide cells both constants were a median 2% above those of a method in VASP, whose static constant erred by about 25% against measured oxides. That one was 1.6 to 1.8 times too high for five of nine films with much La or Zr, and only 0.4 to 0.6 of the four highest measured constants, those of Nb₂O₅, SrTa₂O₆, LaLuO₃ and a bismuth borate.", "electronic_dielectric_constant": 4.82, "static_dielectric_constant": 26.7, "mean_born_charges_e": {"Bi": 4.3, "O": -2.62, "Ta": 6.2}}, "run_times": ["r²SCAN+rVV10 relaxation, perturbation theory with a field and Allen–Feldman sums in our DFT code (103 atoms): 729 s on 16 vCPUs (AMD EPYC)."]}